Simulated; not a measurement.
{"formula": "Cr2MnRh6", "space_group": "C2/m", "property": "orbital make-up of the electronic states", "method": {"name": "r²SCAN, with Löwdin's projections of the states", "program": "our DFT code", "known_error": "In our tests on 61 crystals, our DFT code and VASP agreed within 0.05 eV on a centre and 1 point on a share nine times in ten, but another choice of orbitals often changes a share by 10 to 60% of itself, and typically moves a centre by 0.1 eV, or by 0.3 for an early metal's d and 0.7 for a metal's p."}, "notes": ["Our DFT code projects the states on free atoms' orbitals, made orthogonal by Löwdin's method, and our own script averages over energy, so counts and shares are approximate.", "A shell's centre is the mean energy of the middle 80% of its filled states, over all its element's atoms, and its marks are the means around their 10% and 90% points. Its count includes its share of the bonds, so a formally empty shell has one too.", "Energies are from the Fermi level, and states are counted down to −12 eV, or −17 for Cr 3d. A shell may have gaps between its marks, so its centre is a mean and needn't be a level. Weight in a distant band can pull a mark far out, and the centre too.", "Densities of states are of both spins, and are converged to about 5%, except beside narrow peaks and in dips. Those at the Fermi level are averaged over about 0.1 eV, so beside a steep edge they take in its tail.", "The rest of the states lies in shells that aren't named, such as most elements' outer s, or in no orbital, as between the atoms. Most metals' empty p shells aren't projected on, so their neighbours' counts and shares take in part of that weight.", "The remaining notes are on the crystal's structure and ground state.", "r²SCAN puts the magnetic metals Cr, Fe and Co too low in energy beside many of their compounds, so one that has been made can seem unstable, most of all where that element is among its competing phases.", "r²SCAN can give a metal moments that are too large, or that the real one lacks, and can choose the wrong order."], "structure": {"cell": {"a": 8.373, "b": 3.82, "c": 8.01, "beta": 106.92}, "sites": [["Cr", "4i", 0.3256, 0, 0.7767], ["Mn", "2a", 0, 0, 0], ["Rh", "4i", 0.0026, 0, 0.3314], ["Rh", "4i", 0.3354, 0, 0.4476], ["Rh", "4i", 0.3367, 0, 0.1098]], "relaxed_in": "r²SCAN", "starting_structure": "a calculated one from the Alexandria database"}, "values": {"filled_shells": {"Cr 3d": {"electrons_per_atom": 4.9, "centre_eV": -2.08, "lower_mark_eV": -4.6, "upper_mark_eV": -0.5}, "Mn 3d": {"electrons_per_atom": 5.5, "centre_eV": -2.95, "lower_mark_eV": -4.7, "upper_mark_eV": -1.0}, "Rh 4d": {"electrons_per_atom": 8.2, "centre_eV": -2.92, "lower_mark_eV": -5.1, "upper_mark_eV": -0.7}}, "states_at_the_fermi_level_per_eV_per_atom": 0.83, "mean_states_per_eV_per_atom_in_ranges_from_the_fermi_level": {"−1.5 to 0 eV": 1.33, "−0.3 to 0 eV": 1.0, "0 to 0.3 eV": 0.8, "0 to 1.5 eV": 0.73}, "shares_at_the_fermi_level_percent": {"Rh 4d": 65, "Cr 3d": 20, "Mn 3d": 5, "the rest": 10}, "states_at_the_fermi_level_per_eV_per_atom_of_its_element": {"Cr 3d": 0.74, "Mn 3d": 0.38, "Rh 4d": 0.81}}, "ground_state": {"method": "r²SCAN", "program": "our DFT code", "energy_above_hull_meV_per_atom": 31, "magnetic_order": "antiferromagnetic"}, "notes_on_the_results": {"notes": ["Within 1.5 eV of the Fermi level the density of states, per eV and atom and averaged over about 0.1 eV, is highest (1.58) at −0.95 eV. Within 1.5 eV of the Fermi level it is lowest (0.37) at +1.40 eV."]}, "run_times": {"this_property": ["Our DFT code, r²SCAN single point with density of states (18 atoms, 225 k-points, 1,224-point k-mesh for the density of states, spin-polarised): 2.2 min on 16 vCPUs (AMD EPYC)."]}}